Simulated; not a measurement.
{"formula": "GdCuOSe", "space_group": "P4/nmm", "property": "relaxed structure and formation energy", "method": {"name": "r²SCAN", "program": "dft", "known_error": "On compounds other than oxides and halides in our tests, it missed measured formation enthalpies by 0.06 eV per atom and volumes by 1.6% on average. Its competing phases and elements may have used any of our builds. Put on one zero, their energies agreed within 0.13 meV per atom in nine of ten, but about one magnetic run in fifty ended in another state."}, "notes": ["A learned potential took the relaxation's first steps, and DFT finished it. No distortion of lower symmetry was looked for, except any that an order of spins or orbitals brings, so the crystal may be unstable against one.", "The hull is built from a list of measured and predicted phases of these elements, in the same method. Most of those were relaxed by a learned potential and then loosely by DFT, which in a few left the potential's cell as it was.", "In our tests the cohesive energies of 22 transition metals missed by 0.4 eV per atom on average, and a compound carries its elements' errors in proportion.", "Our list of phases has no other structure of this formula, so none was compared.", "The gap in r²SCAN is typically 20 to 30% too narrow, by our tests.", "r²SCAN can choose the wrong magnetic order, or give one to a crystal that really has none."], "values": {"formation_energy_eV_per_atom": -2.147, "energy_above_hull_meV_per_atom": 0, "cohesive_energy_eV_per_atom": 5.47, "band_gap_eV": 1.76, "gap_is_direct": true, "least_direct_gap_eV": 1.76, "density_g_per_cm3": 7.85, "volume_Å3_per_atom": 16.7, "magnetic_order": "antiferromagnetic", "kind_of_order_is_decided_in_this_method": true, "net_moment_μB_per_formula_unit": 0.0, "dimensions_of_bonding": 3, "is_polar": false, "nearest_neighbours_Å": {"Gd–O": 2.27, "Cu–Se": 2.5}, "neighbours": {"Gd": "4 O at 2.27 Å and 4 Se at 3.22 Å [1 more Se at 3.97 Å]", "Cu": "4 Se at 2.50 Å and 4 Cu at 2.76 Å [CuSe₄ tetrahedron, angles 103 to 113°]", "O": "4 Gd at 2.27 Å", "Se": "4 Cu at 2.50 Å and 4 Gd at 3.22 Å"}, "shortest_distances_of_other_pairs_Å": {"Gd–Gd": 3.6, "Gd–Cu": 3.76}, "lowest_mixture_of_other_formulas": [{"formula": "Gd2O2Se", "space_group": "P-3m1", "share_of_atoms": 0.625, "formation_energy_eV_per_atom": -3.336, "structure_is_from": "the Materials Project"}, {"formula": "Cu3Se2", "space_group": "P-42_1m", "share_of_atoms": 0.312, "formation_energy_eV_per_atom": -0.191, "structure_is_from": "the Materials Project"}, {"formula": "Cu", "share_of_atoms": 0.062}], "energy_above_that_mixture_meV_per_atom": -3}, "structure": {"origin_choice": 2, "cell": {"a": 3.909, "c": 8.742}, "sites": [["Gd", "2c", 0.25, 0.25, 0.3677], ["Cu", "2a", 0.75, 0.25, 0], ["O", "2b", 0.75, 0.25, 0.5], ["Se", "2c", 0.25, 0.25, 0.8215]], "relaxed_in": "r²SCAN", "before_relaxation": {"source": "a calculated one from the Materials Project", "space_group": "P4/nmm", "origin_choice": 2, "cell": {"a": 3.936, "c": 8.789}, "sites": [["Gd", "2c", 0.25, 0.25, 0.3677], ["Cu", "2a", 0.75, 0.25, 0], ["O", "2b", 0.75, 0.25, 0.5], ["Se", "2c", 0.25, 0.25, 0.8205]]}}, "notes_on_the_results": {"notes": ["Through its 4 O and 4 Se, Gd shares faces with 4 Gd, edges with 4 Gd and 4 Cu, and corners with 4 Gd and 8 Cu. Through its 4 Se, Cu shares edges with 4 Gd and 4 Cu, and corners with 8 Gd and 4 Cu (Cu–Se–Cu 103°).", "The formation energy is relative to ferromagnetic hcp Gd, fcc Cu, O₂ molecules and trigonal Se.", "The relaxed crystal is itself among the listed phases, one from the Materials Project, and the Materials Project or the COD lists a sample in its space group.", "The band gap is direct, at Γ."]}, "run_times": {"relaxation_and_ground_state": ["r²SCAN single point, 10 runs (spin-polarised): from 9 s (8 atoms, 64 k-points, light settings) to 39 s (32 atoms, 16 k-points, light settings) on 4 vCPUs (AMD EPYC), summing to 3.0 min.", "r²SCAN relaxation (8 atoms, 64 k-points, spin-polarised, 5 steps): 17 s on 4 vCPUs (AMD EPYC).", "r²SCAN single point with band energies, 2 runs (8 atoms, 294 k-points, spin-polarised): 28 s (bands at 3 k-points) and 30 s (bands at 63 k-points) on 4 vCPUs (AMD EPYC).", "Together these used 17 vCPU-minutes."]}}